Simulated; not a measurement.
{"formula": "LaMgRu", "space_group": "C2/m", "property": "electric field gradients and quadrupole couplings", "method": {"name": "r²SCAN", "program": "dft", "known_error": "In our tests on 74 crystals, 83 quadrupole couplings of various elements lay typically 10% from the measured ones, and within 25% four times in five, though small ones can be far off."}, "notes": ["The gradients are for atoms at rest. Vzz is the tensor's principal value of largest size. A coupling is the size of eQVzz/h, for the isotope's tabulated quadrupole moment Q (Stone, IAEA, INDC(NDS)-0833, 2021)."], "caution": "Some of these results are doubtful; see the notes after them.", "values": {"sites": {"La": {"Vzz_1e21_V_per_m2": 15.6, "asymmetry": 0.48, "Vzz_axis": "towards a neighbouring Ru", "isotope": "139La", "quadrupole_coupling_size_MHz": 77.6, "highest_NQR_line_MHz": 16.2}, "Mg": {"Vzz_1e21_V_per_m2": 1.33, "asymmetry": 0.22, "isotope": "25Mg", "quadrupole_coupling_size_MHz": 6.4, "highest_NQR_line_MHz": 1.9}, "Ru": {"Vzz_1e21_V_per_m2": 12.9, "asymmetry": 0.11, "isotope": "101Ru", "quadrupole_coupling_size_MHz": 143, "highest_NQR_line_MHz": 42.9}}}, "structure": {"cell": {"a": 10.138, "b": 4.629, "c": 7.233, "beta": 124.89}, "sites": [["La", "4i", 0.091, 0, 0.3261], ["Mg", "4i", 0.3021, 0, 0.9245], ["Ru", "4i", 0.3506, 0, 0.3511]], "relaxed_in": "r²SCAN", "starting_structure": "a calculated one from the Alexandria database"}, "ground_state": {"method": "r²SCAN", "program": "dft", "energy_above_hull_meV_per_atom": 42, "magnetic_order": "none"}, "notes_on_the_results": {"notes": ["At Mg and Ru, a coarser mesh of k-points may change the gradient by up to a quarter, or by 0.04 × 10²¹ V/m² where it is small.", "The remaining notes are on the crystal's structure and ground state.", "The crystal lies 42 meV per atom above another structure of this formula, one from OQMD in space group Cmce."]}, "run_times": {"this_property": ["r²SCAN single point with electric field gradients, 2 runs (6 atoms): 15 s (1,350 k-points) and 31 s (3,072 k-points) on 16 vCPUs."]}}